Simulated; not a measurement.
{"film": "silicon-rich hydrogenated amorphous silicon nitride (SiN:H) with 13% H", "guest": "Ag", "method": "Plane-wave PAW DFT in our DFT code, at Γ, in fixed periodic cells with one added atom of the guest. Many starts were proposed by a learned potential, and r²SCAN found every structure here, with a cutoff of 330 eV, coarse grids and a held total spin. Energies are single points at those structures, with a free spin and the program's search for lower electronic states, in r²SCAN, r²SCAN+rVV10 and PBEsol at 570 eV, and in HSE06 and DD-PBE0 at 510 eV. (The cutoffs are smooth, and the program's warnings quote their upper ends, 10% higher.) Another method may prefer another site, spin or path than r²SCAN's. DD-PBE0 is PBE0 with 1/ε∞ of exact exchange, here 0.25. A full shell with a wide gap was tested for a magnetic state only in r²SCAN. There is no spin–orbit coupling, and no thermal or zero-point term. A cell's highest filled and lowest empty Kohn–Sham levels are given where they lie at the guest, shifted for its images, which can put them outside the gap.", "cells": "The film is modelled by 5 periodic cells, with no surface, which were chosen from 12 for a low energy and a wide gap. Each was built from chosen groups, with no dangling bond, by Wooten, Winer and Weaire's bond switching on our own rough springs, at a chosen 2.6 g/cm³, so its chemistry is assumed, and a deposited film has more defects. The learned potential PET-MAD-S 1.6 then relaxed each, with or without a brief anneal, and kept whichever of 50 or more local disturbances lowered it, and r²SCAN+rVV10 relaxed it to zero stress. This record uses 2 of them.", "check_against_measurements": "We found no measured energy of solution or charge level to check these against. Ten ions' bonds in silica, two silicate glasses and As₂Se₃ were a mean of 3.7% from those in X-ray absorption, and mostly too long, which missed our mark of 3%. The measured ions have compensating charges nearby, which these lack, and six are in a glass of another composition.", "known_errors": "Cells scatter by a median 0.14 eV, and in 10 trials another seed's first search moved the stablest energy by a mean of 0.15 eV (each about 6% of a typical one), and at worst by 0.65 eV. In cells four times as large, 9 energies at charge +1 moved by a mean of 0.02 eV (about 1%), 16 at +2 by 0.10 eV (2%), and 10 at higher charges by 0.25 eV (5%), and at worst by 0.53 eV. About a tenth of charged sites have a potential that is centred away from the guest, and can be further off. VASP's r²SCAN, at the same structures, differed from 21 energies of solution by a mean of 0.04 eV (1.5%). A search twice as hard found a site over 0.1 eV lower for 16 of 81 charges, and ended that much higher for 3. Real films have rarer and deeper sites, and other defects, than a few small cells do, and their density may differ.", "film_alone": {"atoms_in_a_cell": {"Si": 52, "N": 56, "H": 16}, "density_g_per_cm3": 2.63, "r²SCAN_permittivity_at_Γ_as_a_median_of_three_cells": {"static": 7.06, "optical": 4.07}, "gap_at_Γ_eV": {"r²SCAN": 2.62, "r²SCAN+rVV10": 2.59, "PBEsol": 2.21, "HSE06": 3.29, "DD-PBE0": 4.03}, "flaws_summed_over_these_cells": {"Si with 3 bonds": 2}}, "definitions": "An energy of solution is that of moving one atom from its own crystal (fcc Ag, relaxed in each semilocal method on a dense mesh), or from the vacuum, to the lowest site found in a cell. Any electrons go to or from the middle of that method's gap. A real contact sets another Fermi level, and each eV higher adds the charge × 1 eV, so a negative energy needn't mean that the metal dissolves. A charge is the whole cell's, and needn't be the guest's oxidation state. Its images are corrected by Kumagai and Oba's scheme. Charges from −1 to +2 were tried. A learned potential relaxed over 100 starts in a cell, in its voids and its bonds, and at each charge r²SCAN relaxed the lowest few and some others. The guest replaces no atom, so a slow reaction with the film could end lower. A charge has values only if r²SCAN leaves no loose electron, hole or spin in the film in at least half of the cells, though the film's own bonds may take up or give a pair of electrons. A level under 0 or over the gap lies in a band. Two of the film's atoms count as bonded up to 0.33 Å over their covalent radii's sum, unless both are Si, Ge, B or P and they share two or more N, O or C neighbours. A bond is listed as broken or made only if their distance also changes by over 0.5 Å, and a metal's contacts with metals, Si or Ge aren't listed.", "stablest_charge_at_mid-gap": {"r²SCAN": "−1", "r²SCAN+rVV10": "−1", "PBEsol": "−1", "HSE06": "−1", "DD-PBE0": "−1"}, "its_mean_energy_of_solution_eV": {"from_its_crystal": {"r²SCAN": 1.51, "r²SCAN+rVV10": 1.4, "PBEsol": 1.57}, "from_the_free_atom": {"r²SCAN": -1.36, "r²SCAN+rVV10": -1.77, "PBEsol": -1.52, "HSE06": -0.63, "DD-PBE0": -0.64}}, "references'_moments_μB": {"the_free_atom": 1.0}, "mean_charge_levels_over_the_valence_edge_eV": {"r²SCAN": {"+2/+1": -0.34, "+1/−1": 1.12}, "r²SCAN+rVV10": {"+2/+1": -0.34, "+1/−1": 1.09}, "PBEsol": {"+2/+1": -0.55, "+1/−1": 0.98}, "HSE06": {"+2/+1": -0.1, "+1/−1": 1.63}, "DD-PBE0": {"+2/+1": 0.26, "+1/−1": 2.0}}, "methods_agree_on": {"the_stablest_charge": true, "the_sign_from_its_crystal": true, "the_sign_from_the_free_atom": true}, "by_charge": {"−1": {"mean_from_its_crystal_eV": {"r²SCAN": 1.51, "r²SCAN+rVV10": 1.4, "PBEsol": 1.57}, "mean_from_the_free_atom_eV": {"r²SCAN": -1.36, "r²SCAN+rVV10": -1.77, "PBEsol": -1.52, "HSE06": -0.63, "DD-PBE0": -0.64}, "r²SCAN_lowest_sites": {"cell 1": {"from_its_crystal_eV": 1.57, "charge_correction_in_that_eV": 0.2, "film's_bonds_changed": {"broken": {"Si–N": 1}}, "neighbours_Å": "H 2.11, Si 2.40, N 2.50", "cell's_moment_μB": 0, "atoms_within_3.6_Å_of_the_guest_xyz": "H 0.50 1.63 -1.25; Si -2.24 -0.40 -0.75; N 1.28 0.50 2.09; H 1.26 -2.67 -0.05; H 2.24 0.17 1.96; N 0.24 -2.08 2.20; Si 0.19 -0.55 2.99; N 0.11 2.91 1.02; Si 0.74 2.97 -0.63; N -1.30 0.27 2.90; N -3.17 0.71 0.19; H 2.65 -1.69 -1.15; Si 1.15 2.27 2.27; N 0.02 -2.55 -2.28; Si 0.19 -3.38 -0.79; H 1.15 -0.47 -3.37; N -1.30 -3.35 0.06"}, "cell 2": {"from_its_crystal_eV": 1.45, "charge_correction_in_that_eV": 0.25, "film's_bonds_changed": {"broken": {"Si–N": 1, "Si–H": 1}, "made": {"Si–H": 1}}, "neighbours_Å": "H 2.15, H 2.31, H 2.31, Si 2.42, Si 3.13", "cell's_moment_μB": 0, "atoms_within_3.6_Å_of_the_guest_xyz": "H 1.43 -1.54 0.43; H 0.12 -0.42 -2.27; H 0.74 2.19 0.01; Si -2.15 -0.71 0.83; H -0.21 -2.29 1.22; N -0.68 1.93 -2.12; H 0.94 2.11 1.94; Si -2.16 1.01 -2.03; Si 0.04 3.07 -0.99; N 0.03 -2.38 2.20; N -3.00 0.76 1.25; Si 2.90 -1.82 0.44; N -3.15 -1.50 -0.40; Si -0.14 -1.59 -3.16; Si -2.56 -1.37 -2.03"}}}, "0": {"mean_from_its_crystal_eV": {"r²SCAN": 1.93, "r²SCAN+rVV10": 1.82, "PBEsol": 1.99}, "mean_from_the_free_atom_eV": {"r²SCAN": -0.94, "r²SCAN+rVV10": -1.35, "PBEsol": -1.09, "HSE06": -0.19, "DD-PBE0": -0.2}, "r²SCAN_lowest_sites": {"cell 1": {"from_its_crystal_eV": 2.02, "film's_bonds_changed": {"broken": {"Si–N": 1}}, "neighbours_Å": "H 2.04, Si 2.48, N 2.50", "cell's_moment_μB": 1.0, "guest's_Hirshfeld_moment_μB": 0.23, "atoms_within_3.6_Å_of_the_guest_xyz": "H 0.56 1.52 -1.23; Si -2.30 -0.47 -0.82; N 1.37 0.45 2.04; H 2.32 0.11 1.89; N 0.21 2.85 1.00; N 0.35 -2.11 2.15; Si 0.30 -0.60 2.97; Si 0.84 2.91 -0.64; H 1.40 -2.77 -0.08; N -1.19 0.22 2.86; N -3.06 0.67 0.17; N 0.13 -2.53 -2.27; Si 1.26 2.22 2.25; H 2.77 -1.72 -1.18; Si 0.31 -3.44 -0.83; N -1.18 -3.37 0.04"}, "cell 2": {"from_its_crystal_eV": 1.85, "film's_bonds_changed": {"broken": {"Si–N": 2, "Si–Si": 1}, "made": {"Si–Si": 1, "Si–N": 1}}, "neighbours_Å": "N 2.13, Si 2.35, Si 2.37, Si 3.01", "cell's_moment_μB": 1.0, "guest's_Hirshfeld_moment_μB": 0.13, "highest_filled_level": {"over_the_film's_valence_edge_eV": 0.61, "share_on_the_guest": 0.14}, "lowest_empty_level": {"over_the_film's_valence_edge_eV": 1.8, "share_on_the_guest": 0.19}, "atoms_within_3.6_Å_of_the_guest_xyz": "N 1.98 0.40 -0.70; Si -0.76 -0.08 -2.22; Si -1.86 -1.32 0.63; N 1.43 -0.01 2.40; N -0.81 -2.05 1.88; Si -0.06 -0.84 2.89; Si 2.70 -1.09 -0.92; N -0.85 2.93 -0.68; N 2.53 -1.86 0.58; Si 2.14 1.81 -1.56; H -2.94 1.35 -0.44; N -0.76 -1.67 -2.83; N -1.10 0.52 3.15; N -2.18 0.79 -2.58; N -3.14 -0.43 1.45; N 0.77 2.85 1.97; Si 2.88 -0.86 1.89; Si 0.58 3.50 0.35"}}}, "+1": {"mean_from_its_crystal_eV": {"r²SCAN": 1.89, "r²SCAN+rVV10": 1.8, "PBEsol": 1.82}, "mean_from_the_free_atom_eV": {"r²SCAN": -0.98, "r²SCAN+rVV10": -1.37, "PBEsol": -1.27, "HSE06": -0.61, "DD-PBE0": -0.63}, "r²SCAN_lowest_sites": {"cell 1": {"from_its_crystal_eV": 1.79, "charge_correction_in_that_eV": 0.21, "film's_bonds_changed": "none", "neighbours_Å": "H 1.90, H 2.20, N 2.32, N 2.71", "cell's_moment_μB": 0, "atoms_within_3.6_Å_of_the_guest_xyz": "H 1.35 -1.19 -0.62; H 1.14 1.21 -1.45; N -2.29 0.36 -0.04; N -0.53 -0.14 2.65; N 0.91 2.49 0.81; N 2.07 0.08 1.94; Si 0.86 -2.62 -0.91; Si -2.23 2.06 -0.39; Si 1.52 2.54 -0.85; Si 0.97 -0.97 2.77; N -0.69 -3.00 -0.30; Si -2.87 -0.62 -1.33; N 0.99 -2.49 1.92; Si -0.77 3.04 1.06; H 2.93 -0.32 1.58; Si 1.96 1.82 2.06; N -1.46 2.58 -1.81; Si -0.49 -3.28 1.41"}, "cell 2": {"from_its_crystal_eV": 2.0, "charge_correction_in_that_eV": 0.21, "film's_bonds_changed": "none", "neighbours_Å": "H 1.90, H 1.91, N 2.37", "cell's_moment_μB": 0, "atoms_within_3.6_Å_of_the_guest_xyz": "H 0.89 0.05 -1.67; H -0.08 -1.85 0.48; N -1.10 0.99 1.85; H -2.01 0.99 1.38; H 0.72 2.58 -0.31; N -0.18 2.86 0.07; Si 0.70 -2.30 1.74; H 2.81 -0.67 -0.69; H -2.49 -1.80 0.64; N 2.24 -1.47 1.68; Si -0.43 2.62 1.72; Si 1.55 -0.30 -3.02"}}}, "+2": {"mean_from_its_crystal_eV": {"r²SCAN": 3.55, "r²SCAN+rVV10": 3.43, "PBEsol": 3.47}, "mean_from_the_free_atom_eV": {"r²SCAN": 0.67, "r²SCAN+rVV10": 0.26, "PBEsol": 0.38, "HSE06": 1.13, "DD-PBE0": 1.12}, "r²SCAN_lowest_sites": {"cell 1": {"from_its_crystal_eV": 3.36, "charge_correction_in_that_eV": 0.75, "film's_bonds_changed": {"broken": {"Si–Si": 1}}, "neighbours_Å": "H 2.02, Si 2.52, N 2.57, N 2.65", "cell's_moment_μB": 1.0, "guest's_Hirshfeld_moment_μB": 0.28, "lowest_empty_level": {"over_the_film's_valence_edge_eV": -0.22, "share_on_the_guest": 0.29}, "atoms_within_3.6_Å_of_the_guest_xyz": "H -1.44 1.36 -0.39; H -0.44 1.58 1.89; Si 2.00 0.17 1.52; N -1.56 -1.43 -1.45; N 0.68 -2.52 -0.46; Si -1.03 -2.77 -0.40; H 0.78 1.32 -2.58; H -3.05 0.20 0.93; N 2.83 1.49 0.70; N 2.87 -1.26 0.99; Si 1.83 -2.67 0.87; N -1.59 -2.71 1.26; Si -1.80 2.84 -0.47; N 0.66 -1.42 -3.08; Si -1.05 -1.20 -3.11; N -3.38 -0.70 0.60; Si -3.20 -1.05 -1.09; H -0.69 3.49 0.26"}, "cell 2": {"from_its_crystal_eV": 3.73, "charge_correction_in_that_eV": 0.75, "film's_bonds_changed": "none", "neighbours_Å": "H 1.90, H 1.90, N 2.36", "cell's_moment_μB": 1.0, "atoms_within_3.6_Å_of_the_guest_xyz": "H 0.94 0.07 -1.65; H -0.04 -1.84 0.47; N -1.06 1.00 1.85; H -1.97 1.02 1.40; H 0.74 2.55 -0.33; N -0.11 2.92 0.09; Si 0.73 -2.26 1.75; H 2.85 -0.76 -0.73; H -2.43 -1.77 0.65; Si -0.39 2.64 1.74; N 2.28 -1.46 1.69; Si 1.59 -0.27 -3.00"}}}}, "doubts": ["Some of these results are doubtful; see the notes after them."], "notes_on_the_results": {"doubts": ["No lower charge than the stablest was tried.", "At charge 0 in cell 2, the guest binds to or undoes a flaw of the cell's own (Si with 3 bonds), which may hold some of the charge, and may be rarer in a real film.", "At charge +2 in cell 1, the program questions the state or energy in PBEsol (unconfirmed_state).", "At charge +2 in cell 2, in r²SCAN, r²SCAN+rVV10, PBEsol, HSE06 and DD-PBE0, a hole lies in the film, or in a new bond between its anions."]}, "run_times": ["the guest's starting places, by geometry alone, 2 runs: 9 to 11 s each on 4 vCPUs (AMD EPYC 9755).", "relaxations with a learned potential, and not DFT, 16 runs (125 atoms): 5 to 25 s each on one shared H100.", "relaxations at each charge, in r²SCAN at the searches' cutoff, in our DFT code, 2 runs (125 atoms): 70 to 85 s each on one H100.", "single points in r²SCAN, then r²SCAN+rVV10, then PBEsol, with the search for lower states, in our DFT code, 10 runs (124 to 125 atoms): 68 to 463 s each on 8 vCPUs (AMD EPYC, AMD EPYC 9755, Intel Xeon).", "single points in HSE06, then DD-PBE0, with the search for lower states, in our DFT code, 2 runs (124 atoms): 13 to 14 s each on one H200.", "single points in HSE06, then DD-PBE0, with the search for lower states, in our DFT code, 8 runs (125 atoms): 15 to 47 s each on one H100.", "relaxations of the film with the guest taken out, in r²SCAN at the searches' cutoff, in our DFT code, 2 runs (124 atoms): 307 to 320 s each on 4 vCPUs (AMD EPYC 9755).", "single points in r²SCAN, with the search for lower states, in our DFT code, 2 runs (124 atoms): 100 to 103 s each on 8 vCPUs (AMD EPYC 9755).", "the free atom in r²SCAN, in our DFT code (1 atoms): 19 s on 8 vCPUs (AMD EPYC).", "the free atom in r²SCAN+rVV10, in our DFT code (1 atoms): 20 s on 8 vCPUs (AMD EPYC).", "the free atom in PBEsol, in our DFT code (1 atoms): 10 s on 8 vCPUs (AMD EPYC).", "the free atom in HSE06, in our DFT code (1 atoms): 25 s on 8 vCPUs (AMD EPYC).", "the free atom in DD-PBE0, in our DFT code (1 atoms): 78 s on 8 vCPUs (Intel Xeon).", "the guest's own crystal, relaxed in r²SCAN, in our DFT code (1 atoms): 9 s on 8 vCPUs (AMD EPYC).", "the guest's own crystal, relaxed in r²SCAN+rVV10, in our DFT code (1 atoms): 10 s on 8 vCPUs (AMD EPYC).", "the guest's own crystal, relaxed in PBEsol, in our DFT code (1 atoms): 7 s on 8 vCPUs (AMD EPYC)."]}